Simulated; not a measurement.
{"formula": "BaBi2B4O10", "space_group": "P2_1/c", "property": "point defect", "of": {"defect": "V on Bi's site", "site": ["Bi", "4e", 0.273, 0.6493, 0.6283]}, "method": {"name": "HSE06 supercell at one k-point, with the atoms held where r²SCAN left them after a search in PBEsol, and corrected for its size", "program": "VASP 6.6.1, with our DFT code for the band gap and the permittivities, and pydefect 0.10.1 for the correction", "known_error": "Twelve levels of V to Ni in five semiconductors, none an oxide or halide, lay 0.2 eV too near the valence band on average and up to 0.75."}, "notes": ["Only the nearest neighbours are listed, so longer bonds may be left out.", "The remaining notes are on the crystal's structure and ground state.", "With spin–orbit coupling a gap in r²SCAN is usually too narrow, so it needn't be nearer the real one than the gap without."], "caution": "Some of these results are doubtful; see the notes after them.", "structure": {"cell": {"a": 10.173, "b": 6.392, "c": 12.491, "beta": 102.99}, "sites": [["Ba", "4e", 0.1276, 0.0936, 0.3765], ["Bi", "4e", 0.273, 0.6493, 0.6283], ["Bi", "4e", 0.4834, 0.178, 0.6169], ["B", "4e", 0.0063, 0.1094, 0.1048], ["B", "4e", 0.1971, 0.1292, 0.659], ["B", "4e", 0.2166, 0.5842, 0.3276], ["B", "4e", 0.3879, 0.2049, 0.8297], ["O", "4e", 0.0556, 0.5818, 0.6374], ["O", "4e", 0.0889, 0.2353, 0.5766], ["O", "4e", 0.1264, 0.6641, 0.3996], ["O", "4e", 0.1323, 0.0083, 0.73], ["O", "4e", 0.2733, 0.5024, 0.0966], ["O", "4e", 0.2874, 0.7272, 0.7982], ["O", "4e", 0.2889, 0.2124, 0.2257], ["O", "4e", 0.313, 0.0653, 0.8885], ["O", "4e", 0.4385, 0.124, 0.4054], ["O", "4e", 0.4959, 0.0965, 0.7901]], "relaxed_in": "r²SCAN", "starting_structure": "a calculated one from the Materials Project"}, "values": {"host_band_gap_eV": 4.7, "stable_charges": [2, 1, 0, -1, -3, -4], "transition_levels": [{"charges": "+2/+1", "above_valence_band_eV": 1.57, "below_conduction_band_eV": 3.13}, {"charges": "+1/0", "above_valence_band_eV": 1.69, "below_conduction_band_eV": 3.01}, {"charges": "0/-1", "above_valence_band_eV": 3.15, "below_conduction_band_eV": 1.55}, {"charges": "-1/-3", "above_valence_band_eV": 4.14, "below_conduction_band_eV": 0.55}, {"charges": "-3/-4", "above_valence_band_eV": 4.64, "below_conduction_band_eV": 0.06}]}, "ground_state": {"method": "r²SCAN", "program": "our DFT code", "energy_above_hull_meV_per_atom": 0, "magnetic_order": "none"}, "notes_on_the_results": {"notes": ["Charges from +2 to −4 were calculated, in a supercell of 136 atoms whose images lie 12.0 Å apart. There, at one mean-value k-point, away from Γ, VASP relaxed 42 defect structures with PBEsol, and then, with r²SCAN, the best at each charge that the defect held. A relaxation stops, often at its first step in the second functional, once it is predicted to gain under 4 meV more in the first or 8 meV in the second, and that gain is counted. One that runs out of steps may have up to 50 meV left. The size correction (after Kumagai and Oba) uses a static permittivity of 11.1 to 16.0 by axis. Of two sites it is on the one that is lowest at a charge of +2, by 0.40 eV in PBEsol. Its other charges were started only there, and on another site its levels may differ.", "VASP then ran HSE06 on seven of the defect's structures and on the perfect cell, with the atoms held. Those are the states that were stable in r²SCAN or might become so, with any other spin that lay lowest in PBEsol but that neither of the two could hold, and the hybrid hasn't tested any other charge. The valence-band top is the perfect cell's highest level, moved by r²SCAN's step from its k-point to the true top, and the gap of 4.7 eV is HSE06's by our DFT code. These values leave out spin–orbit coupling, which narrows the ground state's gap by 0.41 eV.", "As the Fermi level rises through the gap, the defect's charge goes from +2 to +1, then 0, then −1, then −3, then −4. (+2/+1) lies 1.57 eV above the valence-band top and 3.13 eV below the conduction-band bottom. (+1/0) lies 1.69 eV above the valence-band top and 3.01 eV below the conduction-band bottom. (0/−1) lies 3.15 eV above the valence-band top and 1.55 eV below the conduction-band bottom. (−1/−3) lies 4.14 eV above the valence-band top and 0.55 eV below the conduction-band bottom. It takes more than one electron at once (negative U), and there the charge −2 lies 0.70 eV higher. (−3/−4) lies 4.64 eV above the valence-band top and 0.06 eV below the conduction-band bottom.", "Counting from the valence-band top, the study from r²SCAN's energies, in the same gap, has (+2/+1) at 1.94 eV; (+1/0) at 2.06 eV; (0/−1) at 3.29 eV; (−1/−3) at 4.19 eV; (−3/−4) at 4.68 eV.", "At a charge of +2, it has 4 O at 1.61 to 1.85 Å, where Bi had 5 O at 2.15 to 2.60 Å (of which 1 O is now 3.02 Å away), and lies 0.7 Å off the site, and one O atom has moved 1.6 Å towards the defect's site. At a charge of +1, with one unpaired electron and 89% of the atoms' spin on one V, it has 5 O at 1.70 to 2.61 Å, where Bi had 5 O at 2.15 to 2.60 Å, and lies 0.5 Å off the site. At a charge of 0, with two unpaired electrons and 96% of the atoms' spin on one V, it has 5 O at 1.92 to 2.56 Å, where Bi had 5 O at 2.15 to 2.60 Å, and lies 0.4 Å off the site. At a charge of −1, with three unpaired electrons and 98% of the atoms' spin on one V, it has 5 O at 2.06 to 2.38 Å, where Bi had 5 O at 2.15 to 2.60 Å, and lies 0.3 Å off the site. At a charge of −3, with three unpaired electrons and 98% of the atoms' spin on one V, it has 5 O at 2.05 to 2.33 Å, where Bi had 5 O at 2.15 to 2.60 Å, and lies 0.3 Å off the site, and 2 Bi atoms have moved 0.6 to 0.7 Å off their sites.", "At a charge of +2, HSE06 leaves a force of 1.5 eV/Å, net of any in the perfect cell, on an atom, so that state might gain up to some tenths of an eV by relaxing.", "Where V has a partly filled d or f shell, its levels are less sure, since its structures and spins come from semilocal functionals, and a hybrid too can misplace such a shell. That near the conduction-band bottom, and at so high a charge, (−3/−4) may not lie in the gap at all, given the error of the correction for the cell's size.", "The charge +1 is stable by only 0.06 eV, which is within this method's error, so it may not be stable at all. In the study in r²SCAN, the last electron at a charge of −3 and −4 is bound hardly more deeply, if at all, than one that traps itself in the perfect crystal, which gains 0.56 eV with its self-interaction avoided. So it may belong or pass to the host, and those charges may not be stable. In such a compound of Bi, HSE06's gap may be too wide as well as too narrow, and the levels' depths err with it.", "The remaining notes are on the crystal's structure and ground state.", "The ground state's band edges weren't searched for again with spin–orbit coupling, so its gap with that may be too wide.", "Without spin–orbit coupling, a wide gap in r²SCAN of an oxide of Bi is typically within about 10% of the measured edge of absorption."]}, "run_times": {"this_property": ["Our DFT code, r²SCAN single point (68 atoms, 18 k-points): 20 s on 16 vCPUs (AMD EPYC).", "Our DFT code, HSE06 single point with band energies (68 atoms, 12 k-points, bands at 2 k-points): 6.1 min on 32 vCPUs (AMD EPYC).", "Our DFT code, r²SCAN single point with band energies (68 atoms, 30 k-points, bands at 4 k-points): 18 s on 16 vCPUs (AMD EPYC).", "Our DFT code, r²SCAN DFPT Γ-point phonons, permittivity and Born charges with their ground state (68 atoms, 18 k-points, further k-points of its own for the field's response): 7.0 min on 16 vCPUs (AMD EPYC).", "pydefect, finite-size charge corrections, 49 runs: 2 to 4 s each on 4 vCPUs, summing to 2.1 min.", "Its runs, timed or not, include those on the perfect crystal, and the semilocal search for the defect's structures."]}}